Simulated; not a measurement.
{"formula": "Ga2CrVO6", "space_group": "R3", "property": "surface energy and band edges", "of": {"face": "(0 1 -1 2)", "terminations": ["2 O, with 2 Ga at 0.32 Å beneath it as cut", "2 O, with CrV at 0.39 Å beneath it as cut"]}, "method": {"name": "r²SCAN+U (U = 1 eV on Cr and 1 eV on V) on a slab", "program": "dft"}, "notes": ["The cut breaks 7.4 Ga–O (1.91 Å), 3.7 Cr–O (1.99 Å) and 3.7 V–O (1.99 Å) bonds per nm², for the two new faces together.", "The slab's two sides differ, so its energy and stress are their means, and any pair of numbers is in the order of the terminations.", "With a U, the d or f electrons at a face may have several states, and no other was sought.", "The slab is bare and stoichiometric. A learned potential (PET-OMat) chose its cut.", "The remaining notes are on the crystal's structure and ground state.", "In our tests on oxides, the gap in r²SCAN with a U missed measured ones by 0.5 eV on average, and was about as often too wide as too narrow.", "r²SCAN+U can choose the wrong magnetic order, or give one to a crystal that really has none."], "caution": "Some of these results are doubtful; see the notes after them.", "values": {"mean_surface_energy_J_per_m2": null, "ionisation_energy_eV": null, "electron_affinity_eV": null}, "structure": {"cell": {"a": 5.021, "c": 13.543}, "sites": [["Ga", "3a", 0, 0, 0], ["Ga", "3a", 0, 0, 0.4977], ["Cr", "3a", 0, 0, 0.7038], ["V", "3a", 0, 0, 0.2074], ["O", "9b", 0.0012, 0.3055, 0.1064], ["O", "9b", 0.0053, 0.7001, 0.6073]], "relaxed_in": "r²SCAN+U (U = 1 eV on Cr and 1 eV on V)", "starting_structure": "a calculated one from the Alexandria database", "slab": {"atoms": 50, "thickness_A": 18.3, "surface_cell": {"a": 5.02, "b": 5.37, "gamma": 90.0}}}, "ground_state": {"method": "r²SCAN+U", "program": "dft", "energy_above_hull_meV_per_atom": 33, "magnetic_order": "ferromagnetic"}, "notes_on_the_results": {"notes": ["Those differ slightly, which adds to the error of any difference between the runs, and can by itself fail a check.", "As cut, the slab has an electric field inside, from a polar cut or from charge that passes between its sides, and it wasn't relaxed. Another termination of this face needn't have one. Such a field tilts a slab's levels, and makes its energy depend on its thickness. So its figures are unreliable, and none is given as a value."], "on_the_method": {"known_error": "None applies, since it gives no value."}}, "run_times": {"this_property": ["The learned potential PET-OMat, first guess at the structure, which DFT may not use (10 atoms): 11 s on 4 vCPUs (Intel Xeon).", "The learned potential PET-OMat, screening and relaxations of candidate slabs, 5 runs (at most 96 atoms): from 35 s (1 face) to 2.6 min (14 faces) on 16 vCPUs, summing to 8.1 min.", "r²SCAN+U single point, 19 runs (spin-polarised): from 47 s (50 atoms, 9 k-points, cell with vacuum) to 45 min (50 atoms, 121 k-points, cell with vacuum) on 16 vCPUs, summing to 2.3 h.", "r²SCAN+U single point, 5 runs (10 atoms, spin-polarised): from 28 s (108 k-points) to 49 s (112 k-points) on 4 vCPUs (Intel Xeon), summing to 3.2 min.", "r²SCAN+U single point (50 atoms, 121 k-points, spin-polarised, cell with vacuum): 1.7 h on 32 vCPUs (Intel Xeon).", "r²SCAN+U relaxation in a fixed cell, 7 runs (spin-polarised): from 17 s (10 atoms, 96 k-points, 5 steps) to 3.1 min (50 atoms, 9 k-points, cell with vacuum, 8 steps) on 16 vCPUs, summing to 10 min.", "r²SCAN+U single point with band energies (70 atoms, 24 k-points, bands at 29 k-points, spin-polarised, cell with vacuum): 6.0 min on 16 vCPUs (Intel Xeon).", "r²SCAN+U single point with band energies (10 atoms, 4×4×4 k-mesh, bands at 1 k-point, spin-polarised): 19 s on 4 vCPUs (Intel Xeon).", "HSE06 single point with band energies (10 atoms, 4×4×4 k-mesh, bands at 1 k-point, spin-polarised): 35 s on 16 vCPUs (AMD EPYC).", "HSE06 single point (50 atoms, 9 k-points, spin-polarised, cell with vacuum): 1.8 h on 16 vCPUs (Intel Xeon).", "Together these used 126 vCPU-hours.", "These runs were for 6 cuts of its faces together."]}}